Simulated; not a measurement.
{"formula": "La2Ag3Au", "space_group": "Pmm2", "property": "Mössbauer parameters", "of": {"nucleus": "197Au"}, "method": {"name": "r²SCAN", "program": "dft", "known_error": "Those of linear gold(I) were 11 to 38% too small, and those of square-planar gold(III) up to 1.9 mm/s off, most of all where the measured one is near zero."}, "notes": ["Spin–orbit coupling is left out, which can move the gradients at and beside Au. In our tests it moved some heavy elements' by next to nothing, and Bi's in Bi₂Se₃ by over half.", "The line was fitted to shifts from −1.47 to +2.45 mm/s, so one outside that range may be further off."], "structure": {"cell": {"a": 3.735, "b": 4.773, "c": 8.288}, "sites": [["La", "1a", 0, 0, 0], ["La", "1b", 0, 0.5, 0.4792], ["Ag", "1c", 0.5, 0, 0.327], ["Ag", "1c", 0.5, 0, 0.6578], ["Ag", "1d", 0.5, 0.5, 0.8198], ["Au", "1d", 0.5, 0.5, 0.1547]], "relaxed_in": "r²SCAN", "starting_structure": "a calculated one from the Alexandria database"}, "values": {"sites": {"Au": {"isomer_shift_mm_per_s": null, "quadrupole_splitting_mm_per_s": 3.27, "Vzz_1e21_V_per_m2": 30.8, "asymmetry": 0.06, "Vzz_axis": "along a"}}}, "ground_state": {"method": "r²SCAN", "program": "dft", "energy_above_hull_meV_per_atom": 26, "magnetic_order": "none"}, "notes_on_the_results": {"notes": ["The parameters are for atoms at rest. Velocities are for the γ ray of 77.3 keV. The splitting has the sign of eQVzz, for the ground level's tabulated quadrupole moment Q of +547 mb (Stone, IAEA, INDC(NDS)-0833, 2021).", "At Au the isomer shift comes out as +5.70 mm/s.", "By Löwdin's projections in the DFT code, Au's d orbitals hold 9.64 electrons, and dxy + dx²−y² − (dxz + dyz)/2 − dz² is −0.02, with z along the axis of Vzz. These counts move charge from anions to cations, so they compare only between sites with like neighbours, and to about 0.03 electron. A positive imbalance makes Vzz more positive, but uneven p orbitals, which aren't counted, often outweigh it.", "The isomer shift is against a source in Pt, from the density at the nucleus by a straight line that is fitted to the measured shifts of 12 sites. It misses those by nearly a fifth of their range, so the shift isn't given as a value."]}, "run_times": {"this_property": ["r²SCAN single point with electric field gradients (6 atoms, 2,520 k-points): 4.9 min on 4 vCPUs (Intel Xeon).", "r²SCAN single point with electric field gradients on a coarser k-mesh as a check (6 atoms, 1,296 k-points): 70 s on 4 vCPUs (Intel Xeon).", "r²SCAN single point (6 atoms, 630 k-points): 52 s on 4 vCPUs (AMD EPYC).", "Together these used 28 vCPU-minutes."]}}